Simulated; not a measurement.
{"formula": "MnPtPaO6", "space_group": "C2/c", "property": "relaxed structure and formation energy", "method": {"name": "r²SCAN", "program": "dft", "known_error": "On compounds of Pa to Cm in our tests, with or without rVV10, it missed over 50 measured formation enthalpies by 0.07 to 0.08 eV per atom and 147 volumes by 2.2% on average. Its competing phases and elements may have used any of our builds. Put on one zero, their energies agreed within 0.13 meV per atom in nine of ten, but about one magnetic run in fifty ended in another state."}, "notes": ["A learned potential took the relaxation's first steps, and DFT finished it. No distortion of lower symmetry was looked for, except any that an order of spins or orbitals brings, so the crystal may be unstable against one.", "The values with spin–orbit coupling rest on a further run, with no atom moved and the spins started along c. All the others leave it out. With Pa to Cm we haven't tested the coupling's effect on the formation energy against measurement, and it can differ much between functionals and between programs.", "The hull is built from a list of measured and predicted phases of these elements, in the same method. Most of those were relaxed by a learned potential and then loosely by DFT, which in a few left the potential's cell as it was.", "In our tests the cohesive energies of 22 transition metals missed by 0.4 eV per atom on average, and a compound carries its elements' errors in proportion.", "In our tests the cohesive energies of Th to Cm missed by up to 1 eV per atom.", "A label such as O1 counts that element's sites, in the structure's order.", "Our list of phases has no other structure of this formula, so none was compared.", "Few compounds of Pa have been made, so a missing competing phase is likelier than usual.", "Protactinium has no stable isotope, so this crystal is radioactive.", "Its gap is called direct or indirect in the zone of the magnetic cell, which is twice as large as the crystal's primitive cell and folds its bands.", "r²SCAN can choose the wrong magnetic order, or give one to a crystal that really has none."], "caution": "Some of these results are doubtful; see the notes after them.", "structure": {"cell": {"a": 5.126, "b": 9.395, "c": 8.942, "beta": 90.94}, "sites": [["Mn", "4a", 0, 0, 0], ["Pt", "4e", 0, 0.3491, 0.25], ["Pa", "4e", 0, 0.6764, 0.25], ["O", "8f", 0.1525, 0.1876, 0.3728], ["O", "8f", 0.1758, 0.1462, 0.8789], ["O", "8f", 0.1839, 0.499, 0.3775]], "relaxed_in": "r²SCAN", "before_relaxation": {"source": "a calculated one from the Alexandria database", "space_group": "P-31c", "cell": {"a": 5.364, "c": 9.172}, "sites": [["Mn", "2b", 0, 0, 0], ["Pt", "2c", "1/3", "2/3", 0.25], ["Pa", "2d", "2/3", "1/3", 0.25], ["O", "12i", 0.02, 0.3456, 0.1266]]}}, "values": {"formation_energy_eV_per_atom": -2.141, "energy_above_hull_meV_per_atom": 189, "cohesive_energy_eV_per_atom": 5.73, "band_gap_eV": 0.52, "gap_is_direct": false, "least_direct_gap_eV": 0.81, "density_g_per_cm3": 8.9, "volume_Å3_per_atom": 11.96, "magnetic_order": "antiferromagnetic", "kind_of_order_is_decided_in_this_method": true, "net_moment_μB_per_formula_unit": 0.0, "formation_energy_with_spin_orbit_eV_per_atom": -2.161, "band_gap_with_spin_orbit_eV": 0.53, "dimensions_of_bonding": 3, "is_polar": false, "nearest_neighbours_Å": {"Mn–O": 1.94, "Pt–O": 2.02, "Pa–O": 2.11}, "neighbours": {"Mn": "6 O (2 at 1.94, 2 at 1.98 and 2 at 2.24 Å) [MnO₆ octahedron, uneven bonds, angles 84 to 96°]", "Pt": "6 O (2 at 2.02, 2 at 2.03 and 2 at 2.04 Å) [PtO₆ octahedron, angles 83 to 93°]", "Pa": "6 O (2 at 2.11, 2 at 2.21 and 2 at 2.22 Å) [PaO₆ octahedron, angles 82 to 98°]", "O1": "1 Pt at 2.02 Å, 1 Pa at 2.11 Å and 1 Mn at 2.24 Å", "O2": "1 Mn at 1.98 Å, 1 Pt at 2.04 Å and 1 Pa at 2.21 Å", "O3": "1 Mn at 1.94 Å, 1 Pt at 2.03 Å and 1 Pa at 2.22 Å"}, "shortest_distances_of_other_pairs_Å": {"Pt–Pa": 3.03, "Mn–Pt": 3.66, "Mn–Pa": 3.76}, "lowest_mixture_of_other_formulas": [{"formula": "Pa2O5", "space_group": "R-3m", "share_of_atoms": 0.389, "formation_energy_eV_per_atom": -3.848, "structure_is_from": "our own calculations"}, {"formula": "MnO2", "space_group": "P4_2/mnm", "share_of_atoms": 0.333, "formation_energy_eV_per_atom": -2.008, "structure_is_from": "the Materials Project"}, {"formula": "Pt3O4", "space_group": "Pm-3n", "share_of_atoms": 0.194, "formation_energy_eV_per_atom": -0.575, "structure_is_from": "the Materials Project"}, {"formula": "PtO2", "space_group": "Pnnm", "share_of_atoms": 0.083, "formation_energy_eV_per_atom": -0.625, "structure_is_from": "the Materials Project"}], "energy_above_that_mixture_meV_per_atom": 189}, "notes_on_the_results": {"notes": ["The crystal's relaxation began in space group P-31c with 18 atoms in the primitive cell, and didn't keep that symmetry.", "Through its 6 O, Mn shares corners with 6 Pt and 6 Pa. Through its 6 O, Pt shares edges with 3 Pa, and corners with 6 Mn. Through its 6 O, Pa shares edges with 3 Pt, and corners with 6 Mn.", "The formation energy is relative to antiferromagnetic δ-Mn (lower in r²SCAN than its usual form), fcc Pt, tetragonal Pa and O₂ molecules.", "Against the structure on which the magnetic orders were first compared, the lowest one's relaxation strains the crystal by up to 3.2% and shifts atoms by up to 0.19 Å.", "Spin–orbit coupling changes the gap by at most a third, and on average narrows the direct gaps by under a third of the least one, so the bands are taken not to be inverted by it. Its band edges weren't searched for again with spin–orbit coupling, so its gap with that may be too wide.", "Without a U, the gap in r²SCAN of a compound with moments on an open d shell can be several times too narrow."]}, "run_times": {"relaxation_and_ground_state": ["The learned potential PET-OMat, first guess at the structure, which DFT may not use (18 atoms): 9 s on 4 vCPUs (AMD EPYC).", "r²SCAN single point (18 atoms, 48 k-points, spin-polarised): 11 s on 4 vCPUs (Intel Xeon).", "r²SCAN single point, 23 runs (spin-polarised): from 5 s (18 atoms, 196 k-points, light settings) to 6.0 min (36 atoms, 384 k-points) on 16 vCPUs, summing to 24 min.", "r²SCAN relaxation, 6 runs (spin-polarised): from 24 s (18 atoms, 144 k-points, 6 steps) to 10 min (36 atoms, 384 k-points, 5 steps) on 16 vCPUs, summing to 22 min.", "r²SCAN single point with band energies, 5 runs (36 atoms, spin-polarised): from 78 s (36 k-points, bands at 15 k-points) to 5.6 min (384 k-points, bands at 17 k-points) on 16 vCPUs (Intel Xeon), summing to 18 min.", "r²SCAN+SOC single point with band energies (36 atoms, 36 k-points, bands at 15 k-points): 57 s on 16 vCPUs (AMD EPYC).", "Together these used 17 vCPU-hours."]}}